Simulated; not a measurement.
{"formula": "Ca3PN", "space_group": "Pm-3m", "property": "infrared spectrum", "method": {"name": "r²SCAN, from the harmonic vibrations at Γ and the Born charges", "program": "dft", "known_error": "In our tests of r²SCAN on 200 measured infrared and Raman lines of 41 crystals, half of the frequencies were within 1.6% and nine in ten within 7%, soft ones worst, but no intensity was compared with a measurement."}, "notes": ["By symmetry, the optical modes are 3T1u, seen in infrared spectra alone; and T2u, seen in neither.", "Only a few kinds of bond are examined in naming a mode's motion, so it may also stretch others.", "The lines are at their harmonic, transverse frequencies. Stability away from Γ wasn't calculated. Intensities are areas, averaged over directions and for a mole of the formula as it's written. A relative one has the largest as 100, and is null where symmetry forbids the line. Only the main shares of the kinetic energy are given.", "The remaining notes are on the crystal's structure and ground state.", "A real form can lie above another if it is made at high pressure or temperature. DFT can also misrank two forms, as r²SCAN puts rutile above anatase, and hcp Co above bcc.", "The gap in r²SCAN is typically 20 to 30% too narrow, by our tests."], "caution": "The crystal's structure or ground state is in some doubt; see the notes after the results.", "values": {"infrared_active_lines": 3, "strongest_line_cm-1": 388, "its_intensity_km_per_mol": 3403, "total_intensity_km_per_mol": 5757, "highest_polar_longitudinal_frequency_cm-1": 498, "lines": [{"frequency_cm-1": 109, "symmetry": "T1u", "relative_intensity": 65, "raman_active": false, "kinetic_energy": "P 74%, Ca 26%"}, {"frequency_cm-1": 109, "symmetry": "T2u", "relative_intensity": null, "raman_active": false, "kinetic_energy": "Ca 100%"}, {"frequency_cm-1": 273, "symmetry": "T1u", "relative_intensity": 4, "raman_active": false, "kinetic_energy": "Ca 81%"}, {"frequency_cm-1": 388, "symmetry": "T1u", "relative_intensity": 100, "raman_active": false, "kinetic_energy": "N 79%, Ca 20%", "motion": "stretches Ca–N"}]}, "structure": {"cell": {"a": 4.699}, "sites": [["Ca", "3c", 0, 0.5, 0.5], ["P", "1a", 0, 0, 0], ["N", "1b", 0.5, 0.5, 0.5]], "relaxed_in": "r²SCAN", "starting_structure": "a calculated one from the Materials Project"}, "ground_state": {"method": "r²SCAN", "program": "dft", "energy_above_hull_meV_per_atom": 28, "magnetic_order": "none"}, "notes_on_the_results": {"notes": ["The Born charges, as means over directions and each element's atoms, are 2.44 for Ca, −3.23 for P and −4.08 for N. A flat surface's strongest phonon polariton, at which the permittivity is −1, lies at 484 cm⁻¹.", "The remaining notes are on the crystal's structure and ground state.", "The crystal lies 28 meV per atom above another structure of this formula, one built by analogy with a form of Ca₃AsN, in space group Pnma."]}, "run_times": {"this_property": ["r²SCAN DFPT Γ-point phonons, permittivity and Born charges with their ground state (5 atoms, 256 k-points, further k-points of its own for the field's response): 25 s on 4 vCPUs (Intel Xeon)."]}}